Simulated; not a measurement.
{"title": "Dissociative adsorption, on bare Ti(0001): SiMe₃(NMe₂) dissociates at its bond to NMe₂", "sort": "dissociative adsorption", "process": "Steps of this sort occur in an inhibitor's adsorption for area-selective deposition. These molecules and this surface are one of many combinations that were calculated for comparison, and need not be a working process.", "equation": "SiMe₃(NMe₂) → SiMe₃* + NMe₂*", "notation": "A star marks what is bound to the surface. Me is methyl and NMe₂ is dimethylamido.", "surface": "bare Ti(0001)", "molecules": ["SiMe₃(NMe₂), (dimethylamino)trimethylsilane (DMATMS)"], "series": [{"series": "on several surfaces: SiMe₃(NMe₂) dissociates at its bond to NMe₂", "what_changes": "the surface", "here": "bare Ti(0001)"}], "method": {"slab": "The slab was cut from the bulk crystal, with 4 atomic layers. The lowest 2 are held at the bulk's places. The cell has r²SCAN+rVV10's own lattice constants. For this record DFT relaxed all but the 32 held atoms of the slab's 64 (Ti₆₄), in a periodic cell of 11.71 by 11.71 Å at 120° (1.19 nm²) that is 27.5 Å high.", "dft": "Plane-wave PAW DFT in our DFT code, with a cutoff of 510 eV (around which the plane waves fade out), a 3×3 mesh of k-points centred on Γ, Gaussian smearing of 0.2 eV and a dipole correction. Each gas is one molecule in a box, at the same cutoff. Structures were converged on r²SCAN+rVV10's own forces, to 0.03 eV/Å unless a doubt says otherwise, by our optimiser, in which a learned potential only chooses the next point. Each energy is then a single point with a search for lower electronic states, magnetic ones included. That search keeps the metal's magnetic order.", "search": "Paths were searched with the potential PET-MAD (PET-MAD-S 1.6, learned from r²SCAN without spin), with D3(BJ) added. From 3 choices of reacting atoms it relaxed 336 poses with the bonds half made, tried to climb from 48 of them to saddles, and drove the bonds from 30 other starts, and found 7 paths, repeats included. The choices were of these sorts: over one Ti atom; with the molecule's Si brought to a Ti atom bonded to nine Ti, and its N to a Ti atom bonded to nine Ti; with only the ligand brought to a Ti atom bonded to nine Ti. A second learned potential made 162 further searches for saddles and relaxed 200 poses of the adsorbed gas. 7 of the lowest paths were then tried in DFT. A path, or another reaction altogether, may exist. For the product, DFT also began from a like step's form, with this step's elements put in and relaxed on a learned potential.", "warnings": "The optimiser's points go through the program's interface for dynamics, which can warn of a trajectory's energy whenever the search jumps to an unrelated structure. A real change of electronic state at a given structure shows against its single point, and is then listed as a doubt."}, "known_errors": ["This sort of step missed our check against measurements. Against 10 barriers from the gas to the dissociation of H₂, CH₄ and NH₃ on elemental metals, derived from experiments, r²SCAN+rVV10 was off by 0.34 eV on average (55% of their mean size), and too low in 9. Of 24 differences over 0.3 eV between those cases, r²SCAN+rVV10 had the right sign in 24, and was off by 0.26 eV (35%) on average. Most of the references are for a rigid face, where ours relaxes. That of H₂ on Ru is on the way in from the gas, where ours is a later saddle. No precursor was checked.", "In 97 random steps of this kind, searched with one potential, a second search with twice the tries found a path more than 0.1 eV lower, or one with no barrier, in 16, where barriers averaged 0.9 eV. Three slower ones hadn't ended, and neither search can find a mechanism that wasn't among its routes.", "On our structures, mostly of non-metals, VASP's single points repeated 133 of r²SCAN+rVV10's barriers to 0.008 eV on average (1% of their mean size), and 159 reaction energies to 0.012 eV (1%). A finer k-mesh moved such values by under 0.01 eV on average (under 1%), and by 0.17 eV at most.", "Energies are electronic ones, extrapolated to no smearing, with no zero-point, thermal or entropy terms and no spin–orbit coupling. They hold for this slab and coverage, and the slab's size wasn't varied for this case."], "doubts": ["Some of these results are doubtful; see the notes after them."], "reacting_bonds": {"where_the_product's_search_began": "over one Ti atom", "bonds_to_break": ["Si65–N79"], "pairs_that_the_search_drew_together": ["Si65–Ti57", "N79–Ti57"]}, "outcome": "No path for this step was found, so the barrier is unknown. One search ended thus: “The search hadn't ended after 395 DFT calculations.” The surface after the step is the product that the potential put first, relaxed by DFT. The lowest product found is another.", "values": [{"quantity": "barrier", "definition": "No path was found.", "eV": null}, {"quantity": "adsorption energy", "definition": "The energy of the adsorbed complex less that of the reactants apart. It's negative where the gas binds, before it reacts. Only places near the reacting sites were searched.", "eV": {"r²SCAN+rVV10": -0.96, "rev-vdW-DF2": -1.07, "RPBE": 0.26}}, {"quantity": "reaction energy", "definition": "The energy of the surface after the step less that of the reactants apart. It's negative where the step releases energy.", "eV": {"r²SCAN+rVV10": -1.83, "rev-vdW-DF2": -2.18, "RPBE": -0.21}}, {"quantity": "reaction energy to the lowest product found", "definition": "The same equation's energy, to the lowest product found, which DFT relaxed from a form that this or a like step had reached. This case's series take this value. In it Si65 is bonded to C74, C66, C70, Ti60, Ti55 and Ti56; N79 is bonded to C78, C80, Ti53, Ti54 and Ti58.", "eV": {"r²SCAN+rVV10": -2.35, "rev-vdW-DF2": -2.56, "RPBE": -0.79}}], "notes": ["rev-vdW-DF2's values are less sure, since the program warned of the surface before the step, the adsorbed complex and the surface after the step (unconfirmed state).", "In rev-vdW-DF2 the atoms' moments differ much from r²SCAN+rVV10's in the surface before the step, the adsorbed complex and the surface after the step.", "In RPBE the atoms' moments differ much from r²SCAN+rVV10's in the surface before the step, the adsorbed complex and the surface after the step."], "states": {"about": "All of these are r²SCAN+rVV10's, unless a key names another method. An atom's number is its place in the cell, and a bonded neighbour is any atom within about 1.3 times the sum of the covalent radii, which at a saddle can be a mere contact. Energies count from the surface before the step, with any arriving gas far away. Bader's charges are left out where their basins were doubtful, and on a slab with covalent bonds between like atoms, where their signs can mislead. Löwdin's are on another scale, and are too positive by the electrons that their orbitals miss, as their mean shows. Atoms' moments are Hirshfeld's. Where a molecule has no bound empty level, its LUMO is a state of its box. A d band's centre is taken from 10 eV below the Fermi level to 5 eV above. The dipole is the whole cell's, and is positive where its positive end is on top.", "in_order": [{"state": "the surface before the step", "is": "a minimum", "bonded_neighbours_Å": {"Ti57": "9 Ti at 2.77 to 2.93"}, "loewdin_charges_e": {"Ti57": 0.2, "mean of all atoms": 0.18}, "moments_muB": {"cell": 0.58, "Ti57": -1.5}, "work_function_eV": 4.06, "d_band_centres_from_the_fermi_level_eV": {"Ti57": 1.01}, "cell's_moment_by_method_muB": {"r²SCAN+rVV10": 0.6, "rev-vdW-DF2": 13.9, "RPBE": 1.9}, "dipole_e_Å": 0.01}, {"state": "the arriving gas", "is": "a molecule of SiC₅H₁₅N", "lengths_Å": {"Si65–N79": 1.73}, "bonded_neighbours_Å": {"Si65": "N79 1.73, C70 1.87, C66 1.87, C74 1.88", "N79": "C80 1.45, C78 1.45, Si65 1.73"}, "bader_charges_e": {"Si65": 3.02, "N79": -1.51}, "loewdin_charges_e": {"Si65": 1.33, "N79": -0.48, "mean of all atoms": 0.03}, "homo_lumo_gap_eV": {"r²SCAN+rVV10": 4.76}}, {"state": "the adsorbed complex", "is": "a minimum off the path, the lowest that was found with the gas whole, which may lie at another site", "energy_eV": -0.96, "lengths_Å": {"Si65–N79": 1.81, "N79–Ti57": 2.41, "H72–Ti60": 2.49}, "bonded_neighbours_Å": {"Ti57": "N79 2.41, 9 Ti at 2.93 to 3.02", "Ti60": "9 Ti at 2.75 to 2.96", "Si65": "N79 1.81, C66 1.86, C70 1.86, C74 1.87", "H72": "C70 1.10", "N79": "C80 1.48, C78 1.48, Si65 1.81, Ti57 2.41"}, "loewdin_charges_e": {"Ti57": 0.4, "Ti60": 0.21, "Si65": 1.28, "H72": 0.16, "N79": -0.47, "mean of all atoms": 0.14}, "moments_muB": {"cell": 0.71, "Ti57": -1.37, "Ti60": -1.28, "Si65": -0.04, "H72": -0.06, "N79": -0.03}, "work_function_eV": 2.97, "dipole_e_Å": 0.73}, {"state": "the surface after the step", "is": "a minimum", "energy_eV": -1.83, "lengths_Å": {"Si65–N79": 3.58, "Si65–Ti57": 2.93, "N79–Ti57": 2.27}, "bonded_neighbours_Å": {"Ti57": "N79 2.27, 9 Ti at 2.79 to 3.02, Si65 2.93", "Si65": "C70 1.90, C74 1.93, C66 1.93, Ti60 2.63, Ti56 2.81, Ti57 2.93", "N79": "C80 1.47, C78 1.47, Ti53 2.23, Ti58 2.24, Ti57 2.27"}, "loewdin_charges_e": {"Ti57": 0.38, "Si65": 0.51, "N79": -0.5, "mean of all atoms": 0.13}, "moments_muB": {"cell": 4.89, "Ti57": -0.91, "Si65": -0.05, "N79": -0.04}, "work_function_eV": 3.15, "cell's_moment_by_method_muB": {"r²SCAN+rVV10": 4.9, "rev-vdW-DF2": 9.3, "RPBE": 6.6}, "dipole_e_Å": 0.61, "other_bonds_since_the_reactants": "Ti53–C78, Ti53–N79, Ti53–H82, Ti56–Si65, Ti58–N79, Ti58–C80, Ti58–H84, Ti60–Si65 and 2 more formed"}]}, "structures": {"about": "Positions in Å of the reacting groups and the atoms that hold them, with the vacuum along +z. The slab is periodic in its plane, so two bonded atoms may be printed a cell apart. The minima and saddles are r²SCAN+rVV10's.", "the surface before the step": "Ti53 4.39 0.84 12.97; Ti56 5.85 -1.69 12.97; Ti57 7.32 0.85 12.97; Ti58 5.86 3.38 12.97; Ti60 8.79 -1.69 12.97", "the surface after the step": "Ti53 4.47 0.99 13.06; Ti56 5.95 -1.74 13.05; Ti57 7.27 0.72 13.17; Ti58 5.82 3.32 13.07; Ti60 8.81 -1.67 12.91; Si65 7.66 -1.31 15.25; C66 9.08 -2.60 15.39; H67 9.84 -2.62 14.54; H68 9.75 -2.33 16.22; H69 8.70 -3.61 15.56; C70 8.11 -0.15 16.69; H71 8.18 -0.74 17.61; H72 7.39 0.65 16.88; H73 9.08 0.32 16.51; C74 6.08 -2.22 15.88; H75 5.20 -2.24 15.22; H76 5.73 -1.74 16.80; H77 6.30 -3.27 16.11; C78 4.91 1.03 15.52; N79 5.86 1.72 14.64; C80 6.40 2.84 15.41; H81 5.42 0.50 16.32; H82 4.34 0.22 15.00; H83 4.18 1.73 15.95; H84 6.88 3.65 14.78; H85 7.24 2.54 16.05; H86 5.63 3.32 16.03"}, "notes_on_the_results": {"doubts": ["This slab's lowest state is magnetic in r²SCAN+rVV10, and more weakly so in RPBE, which wasn't checked against a measurement.", "The program warned of the lowest product in rev-vdW-DF2 (unconfirmed state).", "An adsorbate that quenches this slab's large moments in r²SCAN+rVV10 pays for that, so it may bind too weakly there."]}, "run_times": ["search for the step's paths with the learned potential PET-MAD and D3(BJ), 2 runs (86 atoms): 3,769 to 4,303 s each on 16 vCPUs (AMD EPYC).", "first guesses at the step's saddles with the learned potential PET-MAD and D3(BJ), 2 runs (86 atoms): 209 to 261 s each on 16 vCPUs (AMD EPYC, Intel Xeon).", "searches for saddles and their ends with a learned potential, and not DFT, 6 runs (86 atoms): 31 to 976 s each on one shared H100.", "turning groups about their bonds, with no energies, 2 runs: 2 to 4 s each on 4 vCPUs (AMD EPYC).", "relaxations with a learned potential, and not DFT, 3 runs (86 atoms): 16 to 74 s each on one shared H100.", "checks of the proposed structures with the learned potential PET-MAD and D3(BJ), 3 runs (86 atoms): 13 to 117 s each on 8 vCPUs (AMD EPYC, Intel Xeon).", "r²SCAN+rVV10 relaxation in our DFT code, with the learned potential PET-MAD choosing the steps, 20 runs (64 to 86 atoms): 275 to 3,352 s each on 32 vCPUs (AMD EPYC, AMD EPYC 9755, Intel Xeon).", "r²SCAN+rVV10 single point in our DFT code, with a search for lower electronic states, 20 runs (64 to 86 atoms): 269 to 1,016 s each on 32 vCPUs (AMD EPYC, AMD EPYC 9755, Intel Xeon).", "r²SCAN+rVV10 relaxation of a molecule in our DFT code, with the learned potential PET-MAD choosing the steps (22 atoms): 36 s on 8 vCPUs (AMD EPYC).", "r²SCAN+rVV10 single point of a molecule in our DFT code, with a search for lower electronic states (22 atoms): 35 s on 8 vCPUs (AMD EPYC).", "r²SCAN+rVV10 search for saddles and their ends in our DFT code, with the learned potential PET-MAD choosing the steps, 2 runs (86 atoms): 54,020 to 54,038 s each on 32 vCPUs (Intel Xeon).", "search for the lowest product with the learned potential PET-MAD and D3(BJ) (86 atoms): 625 s on 16 vCPUs (AMD EPYC).", "rev-vdW-DF2 single point in our DFT code, with a search for lower electronic states, 8 runs (64 to 86 atoms): 514 to 1,999 s each on 32 vCPUs (AMD EPYC, AMD EPYC 9755, Intel Xeon).", "RPBE single point in our DFT code, with a search for lower electronic states, 8 runs (64 to 86 atoms): 186 to 489 s each on 32 vCPUs (AMD EPYC, AMD EPYC 9755, Intel Xeon).", "rev-vdW-DF2 single point of a molecule in our DFT code, with a search for lower electronic states (22 atoms): 20 s on 8 vCPUs (AMD EPYC).", "RPBE single point of a molecule in our DFT code, with a search for lower electronic states (22 atoms): 12 s on 8 vCPUs (AMD EPYC).", "r²SCAN+rVV10 force constants by finite differences in our DFT code, 6 runs (64 to 86 atoms): 540 to 5,184 s each on 32 vCPUs (AMD EPYC, AMD EPYC 9755, Intel Xeon).", "r²SCAN+rVV10 force constants by finite differences in our DFT code (22 atoms): 260 s on 8 vCPUs (AMD EPYC)."]}